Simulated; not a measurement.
{"material": "amorphous Ge₄₉Te₂₈Se₂₃", "family": "selector and phase-change alloys", "design": {"base": "Ge", "second": "Te", "second_percent": 28, "third": "Se", "third_percent": 23, "fourth": null, "fourth_percent": 0}, "nominal_atomic_percent": {"Ge": 49.0, "Se": 23.0, "Te": 28.0}, "method": "One cell of this glass, which learned potentials quenched from the melt and DFT then relaxed. One cell's values scatter about the glass's. The melts were cooled under a load, which was chosen to bring six trial glasses near their measured densities. So fast a quench leaves more disorder than a real glass has, and the composition may really crystallise or unmix. VASP then calculated the cells in r²SCAN+rVV10 at one k-point, without spin. A cell counts as relaxed if no force is over 0.15 eV/Å. A learned potential proposes how the ions follow a strain or a field, and directions in which it slides are pinned. That can leave one cell's modulus a fifth too high. The moduli are Voigt's averages, an upper bound. Neighbours are counted within 0.4 Å of the sum of their covalent radii but not across four-membered rings, and their means are over the atoms. The mean bond length averages each kind of bond's median. The formation energy is from the elements' crystals and molecules, whose runs had their own cutoff and k-meshes, with no correction. The electrons' responses are plain r²SCAN's. The spectrum is of independent electrons on a finer mesh, with the empty bands raised by HSE06's shift. Tauc's line is fitted where α is 100,000 to 400,000 per cm. The index is at 1550 nm, from that spectrum alone. The index leaves out the defects' absorption, below the Tauc gap or under 0.25 eV in r²SCAN. A nearly gapless cell's index can be a fifth from the others'.", "check_against_measurements": {"summary": "Against measurements on chalcogenide films and glasses, this method's mean error, and its root-mean-square error in a change, were: density 3% low and 4% (32 cases, and 1 with no value); Young's modulus 14% low and 20% (32 cases); index 7% high and 11% (18 cases); dielectric constant κ 4% high and 24% (8 cases, and 2 with no value); Tauc gap 22% low and 29% (27 cases). Over amorphous materials of all sorts, they were 1% high and 2% for 50 bond lengths, and 1% high and 13% for 53 coordination numbers. Between like materials the Tauc gap did no better than predicting no change. There were too few cases to judge dielectric constant κ. No formation energy or thermal conductivity was compared.", "properties": {"density": {"bar": "met", "least_change_taken_as_resolved": "10%"}, "Young's modulus": {"bar": "missed, with an error in a change of 20%, against a bar of 13% and 44% for predicting no change", "least_change_taken_as_resolved": "22%"}, "refractive index": {"bar": "missed, with an error in a change of 11%, against a bar of 3.5% and 22% for predicting no change", "least_change_taken_as_resolved": "13%"}, "mean bond length": {"bar": "missed, with an error in a change of 2.7% among films, against a bar of 2% and 22% for predicting no change", "least_change_taken_as_resolved": "4%"}, "mean coordination number": {"bar": "missed, with an error in a change of 13% (15% among films), against a bar of 10% and 69% for predicting no change", "least_change_taken_as_resolved": "17%"}}, "failed": {"Tauc gap, between like materials": "an error in a change of 29%, against a bar of 9% and 24% for predicting no change"}}, "atoms_in_the_cell": {"Ge": 49, "Se": 23, "Te": 28}, "density_g_per_cm3": 5.319, "youngs_modulus_gpa": 30.169, "mean_coordination": 3.0, "mean_bond_length_angstrom": 2.629, "formation_energy_ev_per_atom": -0.02, "refractive_index": 4.519, "tauc_gap_ev": 0.405, "bulk_modulus_gpa": 24.17, "shear_modulus_gpa": 11.676, "hse06_gap_between_levels_at_gamma_ev": 0.317, "failures": ["It gave no response to a field. Its gap in r²SCAN is under 0.25 eV, which is too narrow for a finite field."], "structure_from_the_learned_potential": {"cubic_cell_side_angstrom": 14.111, "positions_angstrom": {"Ge": [[9.733, 2.572, 0.492], [12.69, 5.086, 8.535], [3.537, 0.388, 1.832], [3.766, 10.046, 11.205], [2.641, 2.328, 9.002], [13.857, 0.503, 1.176], [4.432, 1.539, 7.372], [1.715, 2.218, 2.968], [4.439, 11.521, 6.743], [2.289, 3.091, 12.908], [7.467, 4.214, 3.852], [0.012, 1.335, 4.642], [12.396, 11.89, 13.213], [4.194, 7.915, 7.915], [0.218, 0.747, 11.662], [12.196, 7.145, 5.045], [10.873, 9.921, 2.37], [13.081, 6.527, 12.042], [6.712, 5.207, 13.968], [7.938, 11.211, 11.489], [9.682, 12.77, 9.131], [12.973, 3.771, 3.57], [1.002, 9.056, 14.108], [6.649, 12.372, 2.307], [5.795, 12.319, 8.658], [10.298, 13.027, 1.597], [5.795, 4.125, 10.627], [0.886, 9.666, 2.565], [13.491, 8.632, 8.701], [8.663, 6.384, 6.302], [9.454, 2.886, 8.15], [3.935, 6.108, 10.719], [1.413, 10.538, 10.289], [7.045, 3.776, 8.489], [13.643, 12.961, 9.327], [10.709, 10.233, 12.28], [9.574, 5.341, 11.451], [8.527, 9.668, 4.977], [1.519, 6.185, 2.741], [3.155, 13.675, 6.459], [6.453, 2.158, 2.712], [12.397, 0.963, 8.497], [4.242, 6.727, 13.664], [6.726, 8.687, 1.44], [10.302, 6.503, 0.588], [6.153, 0.825, 13.578], [0.993, 13.252, 5.274], [10.836, 2.635, 2.866], [6.046, 10.013, 5.363]], "Se": [[5.368, 6.609, 1.8], [14.091, 3.056, 1.404], [12.042, 0.6, 3.604], [12.524, 11.783, 1.52], [13.169, 6.16, 2.854], [2.438, 8.158, 3.62], [7.989, 0.856, 1.311], [8.577, 4.552, 1.496], [11.582, 11.436, 9.523], [5.009, 12.823, 0.435], [4.8, 2.506, 0.885], [6.448, 0.428, 8.104], [5.322, 10.248, 3.078], [11.401, 4.809, 13.221], [3.337, 5.774, 8.308], [1.03, 8.111, 10.558], [9.083, 2.451, 4.502], [1.889, 0.674, 13.573], [8.804, 13.527, 11.181], [5.247, 8.327, 10.151], [5.641, 7.734, 6.023], [0.33, 3.152, 11.365], [9.834, 8.577, 6.684]], "Te": [[13.462, 11.973, 6.807], [4.275, 2.061, 11.155], [8.261, 7.318, 12.953], [8.672, 7.806, 3.164], [7.872, 3.208, 12.012], [0.892, 11.557, 12.918], [2.631, 4.374, 4.188], [10.114, 0.414, 7.141], [5.367, 0.111, 4.003], [5.296, 12.237, 11.264], [7.864, 6.203, 8.873], [1.989, 12.03, 3.176], [11.146, 2.71, 10.146], [2.428, 13.723, 9.047], [8.909, 11.12, 0.188], [3.94, 9.427, 13.772], [13.977, 2.457, 7.016], [11.46, 7.189, 9.904], [2.533, 9.832, 7.347], [12.271, 8.501, 13.797], [5.723, 3.586, 6.223], [12.942, 9.618, 4.244], [7.986, 10.941, 8.353], [9.759, 11.842, 4.202], [0.104, 6.718, 6.806], [10.837, 4.641, 6.588], [1.687, 6.043, 0.132], [11.964, 0.44, 13.235]]}}, "structure_relaxed_by_dft": {"cubic_cell_side_angstrom": 14.083, "positions_angstrom": {"Ge": [[9.647, 2.569, 0.56], [12.746, 4.985, 8.522], [3.476, 0.495, 1.735], [3.777, 10.001, 11.151], [2.576, 2.378, 9.074], [13.749, 0.49, 1.311], [4.413, 1.548, 7.432], [1.789, 2.222, 3.004], [4.428, 11.525, 6.722], [2.389, 3.104, 12.916], [7.428, 4.234, 3.941], [0.055, 1.398, 4.69], [12.339, 11.992, 13.151], [4.119, 7.858, 7.89], [0.108, 1.056, 11.587], [12.018, 7.171, 4.954], [10.744, 9.94, 2.298], [12.998, 6.422, 11.992], [6.729, 5.182, 13.908], [8.004, 11.11, 11.657], [9.713, 12.587, 9.144], [12.958, 3.825, 3.593], [0.941, 9.119, 14.022], [6.602, 12.378, 2.315], [5.815, 12.262, 8.652], [10.266, 13.182, 1.542], [5.813, 4.133, 10.664], [0.818, 9.721, 2.505], [13.471, 8.556, 8.745], [8.73, 6.302, 6.301], [9.496, 2.722, 8.134], [3.841, 6.017, 10.703], [1.414, 10.415, 10.191], [7.098, 3.739, 8.548], [13.787, 12.74, 9.385], [10.717, 10.391, 12.003], [9.581, 5.244, 11.411], [8.524, 9.592, 4.974], [1.459, 6.204, 2.604], [3.108, 13.692, 6.502], [6.313, 2.226, 2.774], [12.6, 0.903, 8.607], [4.252, 6.795, 13.558], [6.766, 8.632, 1.365], [10.312, 6.567, 0.566], [6.259, 0.73, 13.556], [0.97, 13.254, 5.28], [10.776, 2.702, 2.896], [6.058, 9.971, 5.387]], "Se": [[5.358, 6.544, 1.716], [0.016, 3.041, 1.441], [12.033, 0.641, 3.523], [12.438, 11.778, 1.487], [13.119, 6.195, 2.711], [2.393, 8.17, 3.479], [7.926, 0.879, 1.458], [8.588, 4.609, 1.525], [11.561, 11.128, 9.528], [4.925, 12.808, 0.455], [4.85, 2.512, 0.762], [6.467, 0.39, 8.046], [5.409, 10.182, 3.062], [11.399, 4.791, 13.233], [3.243, 5.721, 8.254], [1.076, 7.988, 10.546], [8.991, 2.404, 4.547], [1.845, 0.694, 13.405], [8.906, 13.414, 11.2], [5.212, 8.163, 10.146], [5.58, 7.678, 6.028], [0.481, 3.46, 11.361], [9.927, 8.516, 6.658]], "Te": [[13.466, 11.886, 6.836], [4.3, 2.055, 11.19], [8.274, 7.308, 12.86], [8.633, 7.732, 3.177], [7.917, 3.107, 12.044], [0.879, 11.577, 12.87], [2.647, 4.494, 4.103], [10.355, 0.263, 7.166], [5.114, 0.169, 4.005], [5.311, 12.191, 11.252], [7.856, 6.209, 8.846], [2.118, 11.927, 3.297], [11.133, 2.605, 10.17], [2.356, 13.761, 9.134], [8.687, 11.264, 0.298], [3.854, 9.476, 13.78], [0.05, 2.53, 7.097], [11.4, 7.103, 9.815], [2.469, 9.847, 7.357], [12.202, 8.581, 13.526], [5.736, 3.579, 6.278], [12.807, 9.638, 4.165], [7.961, 10.833, 8.29], [9.597, 11.832, 4.135], [14.053, 6.706, 6.729], [10.893, 4.487, 6.597], [1.64, 6.072, 14.044], [11.882, 0.549, 13.312]]}}, "run_times": ["melt and quench on a learned NEP in LAMMPS, and an anneal on PET-MAD-S 1.6, 6 runs (100 atoms): 1,043 to 1,456 s each on 4 vCPUs (AMD EPYC).", "r²SCAN+rVV10 relaxation in VASP, 6 runs (100 atoms): 468 to 1,701 s each on 16 vCPUs (AMD EPYC, Intel Xeon).", "r²SCAN response to a field in VASP (100 atoms): 1,347 s on 16 vCPUs (Intel Xeon).", "r²SCAN+rVV10 force constants in VASP (100 atoms): 729 s on 16 vCPUs (AMD EPYC).", "r²SCAN+rVV10 elastic constants in VASP, 6 runs (100 atoms): 548 to 1,256 s each on 16 vCPUs (AMD EPYC, Intel Xeon).", "HSE06 levels in VASP, 4 runs (100 atoms): 182 to 406 s each on 16 vCPUs (AMD EPYC, Intel Xeon).", "r²SCAN optical spectrum in VASP, 4 runs (100 atoms): 544 to 824 s each on 16 vCPUs (AMD EPYC, Intel Xeon).", "r²SCAN response to a field in VASP, with no result, 3 runs: 74 to 105 s each on 16 vCPUs (AMD EPYC, Intel Xeon)."]}